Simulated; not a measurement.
{"formula": "BaSrSi2", "space_group": "Amm2", "property": "phonon-limited electrical resistivity", "method": {"name": "Harmonic phonons and their coupling to the electrons by linear response in r²SCAN, without spin–orbit coupling, and then the Boltzmann equation, whose result our own script scales to the converged plasma energy", "program": "dft", "known_error": "In our tests it gave 0.35 to 1.6 times the measured resistivities of 37 compounds, and typically 0.85 times."}, "notes": ["Ba and Sr are ordered here on sites with like surroundings, over which a real sample may mix them at random. The resistivity is the ordered model's. Scattering by disorder is left out, and can far outweigh the phonons', so the disordered alloy's may be many times higher.", "The mesh of phonons stands for a supercell 12 Å wide. The electrons' smearing of 0.4 eV, with which the phonons were calculated, can hide a weak charge-density wave. For the sums over the Fermi surface, the phonons and their coupling were interpolated onto a much denser mesh.", "The resistivity that is given without an axis is the inverse of the conductivity's mean over directions, the mean free path is a mean too, and the plasma energy a root mean square.", "In our tests on 20 superconductors, λ in r²SCAN was typically 1.5 times the value inferred from experiment."], "caution": "Some of these results are doubtful; see the notes after them.", "values": {"resistivity_300K_microohm_cm": 51, "resistivity_by_axis_300K_microohm_cm": {"a": 28, "b": 63, "c": 160}, "resistivity_rise_300K_percent_per_K": 0.37, "resistivity_77K_microohm_cm": 7.5, "resistivity_of_8nm_wire_along_best_of_three_axes_300K_microohm_cm": 47, "current_weighted_mean_free_path_300K_nm": 10, "drude_lifetime_300K_fs": 23, "electronic_thermal_conductivity_by_wiedemann_franz_300K_W_per_m_K": 14, "plasma_energy_eV": 2.0, "plasma_energy_by_axis_eV": {"a": 2.8, "b": 1.9, "c": 1.1}, "root_mean_square_fermi_speed_1e6_m_per_s": 0.42, "states_of_both_spins_at_fermi_level_per_eV_per_atom": 0.27, "electron_phonon_coupling_lambda": 0.17, "transport_electron_phonon_coupling": 0.19, "phonon_energy_below_which_half_of_the_transport_coupling_lies_meV": 21, "phonon_energy_below_which_half_of_the_resistivity_at_77K_lies_meV": 13}, "structure": {"cell": {"a": 4.099, "b": 4.933, "c": 11.8}, "sites": [["Ba", "2a", 0, 0, 0], ["Sr", "2b", 0.5, 0, 0.2758], ["Si", "2a", 0, 0, 0.7056], ["Si", "2b", 0.5, 0, 0.5855]], "relaxed_in": "r²SCAN", "starting_structure": "a calculated one from the Open Quantum Materials Database"}, "ground_state": {"method": "r²SCAN", "program": "dft", "energy_above_hull_meV_per_atom": 12, "magnetic_order": "none"}, "notes_on_the_results": {"notes": ["In μΩ cm, the resistivity is 1207 times the transport coupling, λ_tr, over the square of the plasma energy in eV, times 0.94 for how fully 300 K excites the phonons, and times 0.99 for the rest: the current favours the states that scatter least, and the bands change within kT of the Fermi level. The rise with temperature and the value at 77 K are by Ziman's formula, which at 77 K lay 10 to 80% above the full Boltzmann equation in our tests.", "The wire is a square one along a, the best of three directions at right angles, whose walls scatter every electron diffusely. Wires in other directions may differ: in our two tests on cubic metals, they gave up to 7% more in NiAl, and about twice as much in ReO₃.", "The mean free path isn't scaled to the converged plasma energy, and its convergence with the mesh for the Fermi surface wasn't checked. With an eighth of the points on the mesh for the Fermi surface, the resistivity comes out 1% lower, and the wire's differs by 1%. The full mesh's density of states is within 3% of the converged one. The phonons' own mesh wasn't refined. The phonons were calculated directly at none of the wavevectors that would double the primitive cell, so an instability there could be missed.", "The remaining notes are on the crystal's structure and ground state.", "Another structure of this formula, one from our own calculations in space group Pmmn, lies 11 meV per atom below the crystal."]}, "run_times": {"this_property": ["r²SCAN single point (4 atoms, 80 k-points): 7 s on 4 vCPUs (Intel Xeon).", "r²SCAN relaxation (4 atoms, 336 k-points, 4 steps): 16 s on 4 vCPUs (Intel Xeon).", "r²SCAN relaxation (4 atoms, 1,760 k-points, 5 steps): 31 s on 16 vCPUs (Intel Xeon).", "r²SCAN DFPT electron–phonon coupling with its ground state, Boltzmann resistivity and Eliashberg equations (4 atoms, 405 k-points, 15-point q-mesh, 7,680-point fine k- and q-mesh): 21 min on 16 vCPUs (Intel Xeon).", "Together these used 5.9 vCPU-hours."]}}